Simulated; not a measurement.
{"material": "A free film of polar orthorhombic (Pca2₁) ZrO2 with (010) faces, 6 layers of cations thick, in a 2×1 cell, at its crystal's own lattice, bare, doped with 1 × (1 Ge for Zr) in the cell", "series": ["A free film of ZrO2, 6 layers of cations thick, with 4 in each, at its crystal's own lattice, doped with 1 × (1 Ge for Zr) in the cell. What changes is the phase and its face.", "A free film of a compound in the phase polar orthorhombic (Pca2₁) with (010) faces, 6 layers of cations thick, in a 2×1 cell, at its crystal's own lattice, bare, doped with 1 × (1 Ge for the host's cation) in the cell. What changes is the compound.", "A free film of polar orthorhombic (Pca2₁) ZrO2 with (010) faces, 6 layers of cations thick, in a 2×1 cell, at its crystal's own lattice, bare, doped with 1 × (a dopant's neutral group) in the cell. What changes is the dopant."], "method": "Plane-wave PAW DFT in VASP 6.6.1, with static nuclei and a 600 eV cutoff, on a neutral periodic film of Zr23GeO48 with 14 Å of vacuum and a dipole correction. It was cut from the crystal's r²SCAN+rVV10 structure (indexed on a cell of 5.273, 5.062 and 5.085 Å at 90.0°, 90.0° and 90.0°), with a face of 10.169 × 5.273 Å at 90.0°. Energies are on a 1×2 k-mesh that is shifted off Γ. Levels are on a 1×2 one with Γ, which can miss a band's edge, and so are HSE06's energies, as differences from r²SCAN+rVV10's. One-shot HSE06 is HSE06's energy and levels on r²SCAN+rVV10's orbitals, without self-consistency. There is no vibrational energy, substrate or electrode. The cell has 24 cation sites, 4 in each layer, so the dopants aren't dilute. At each depth the learned potential PET-MAD, with an electrostatic term of ours, searched their sites and surroundings, from the undoped film's r²SCAN+rVV10 structure. The dopants stay in the named layers of cations, or for an anion beside them, and anything that only balances their charge may lie about a layer further. The middle is only 2 layers under a face's, so it isn't the bulk. It is both central layers, which dopants may share, so the sign of the vacuum's step there can depend on which the search took. r²SCAN+rVV10 relaxed the lowest few, with every atom free and steps from PET-MAD, and the other functionals' values are single points on the lowest that keeps the phase, or failing that the lowest. For the solution energy the undoped film takes up 1 cation of rutile GeO2 and gives off 1 cation of monoclinic ZrO2. By our own mark, a doped film keeps its phase if the bonds of the half of its cations that lie furthest from the dopants are, as vectors, within 0.16 Å of the undoped film's on average.", "known_errors": ["r²SCAN+rVV10's segregation energies, against 4 estimated from annealed surfaces (Y in ZrO2 and Al2O3, Ca in MgO and Mg in Al2O3): 143% off on average (our mark is 50%), and 3 are too large in size; 4 of 4 have the right sign. This missed our marks. Their trends across dopants, and the solution energies, are unchecked.", "The crystals' ionisation energies in HSE06, one-shot or self-consistent, against 9 from photoemission on oxides and GaN: 7% off on average (our mark is 10%), and 3 are too large in size; the changes between them are 71% off (mark 50%), and 24 of 27 go the right way. This missed our marks.", "A search with twice the effort, from another seed, found a lower form, by over 0.05 eV a cell, in 3 of 35 of the dopants' depths that keep their phase. The largest gain was 1.05 eV a cell, or 70% of their mean solution energy.", "In PBEsol, Quantum ESPRESSO's energies for each area differ from VASP's by 1.1% on average, in 82 of our bare films.", "On average over the 319 of our bare ZrO2 films that had both, one-shot HSE06 differs from self-consistent HSE06 by 0.2% in the energy for each area, +0.05 eV (+0.6%) in the ionisation energy and +0.12 eV (+2.4%) in the gap.", "A dopant's own empty level may be further off. One-shot gaps are wider than self-consistent ones by 10% in TiO2, 32% in CeO2, and within 5% of them in our other compounds that had both.", "A doped film often has several nearly tied forms, and which is lowest can change the vacuum's step by 1 eV, or as much as its whole size."], "doubts": ["Some of these results are doubtful; see the notes after them."], "thickness_at_the_crystal's_density_nm": 1.52, "segregation_energy_eV_per_Ge": {"about": "The film's energy with the dopants there, over that with them in its middle.", "in the top layer": {"r²SCAN+rVV10": -0.467, "r²SCAN": -0.471, "PBEsol": -0.465, "LDA": -0.521, "one-shot HSE06": -0.655, "methods_agree_on_the_sign": "yes"}, "in the second layer": {"r²SCAN+rVV10": -0.471, "r²SCAN": -0.481, "PBEsol": -0.482, "LDA": -0.567, "one-shot HSE06": -0.6, "methods_agree_on_the_sign": "yes"}}, "about_the_edges": "Against the vacuum beside each face. The film's own edges are its last filled and first empty levels, wherever in the film they lie.", "the_undoped_film's_own_edges_eV": {"r²SCAN+rVV10": {"top": {"ionisation_energy": 7.99, "electron_affinity": 3.94}, "bottom": {"ionisation_energy": 7.99, "electron_affinity": 3.94}, "gap": 4.05}, "one-shot HSE06": {"top": {"ionisation_energy": 8.76, "electron_affinity": 3.5}, "bottom": {"ionisation_energy": 8.76, "electron_affinity": 3.5}, "gap": 5.26}}, "about_the_sites": "Coordinations are Hoppe's effective ones, with their weighted bond lengths, and charges are Bader's.", "with_the_dopants": {"in the top layer": {"search": "PET-MAD relaxed 178 starts, of which 0 left the phase, and r²SCAN+rVV10 relaxed 3. Of PET-MAD's starts, 4 came from the forms that like dopants or hosts take. The others ended +0.10 and +0.10 eV from this one.", "r²SCAN+rVV10_change_in_the_bonds_far_from_them_A": 0.01, "that_change_in_each_layer_from_the_top_A": [0.17, 0.13, 0.04, 0.02, 0.01, 0.0], "solution_energy_eV_per_Ge": {"r²SCAN+rVV10": -0.188, "r²SCAN": -0.242, "PBEsol": -0.217, "LDA": -0.117, "one-shot HSE06": -0.318, "methods_agree_on_the_sign": "yes"}, "change_from_the_undoped_film_in_the_top's_vacuum_over_the_bottom's_eV": {"r²SCAN+rVV10": -0.19, "r²SCAN": -0.19, "PBEsol": -0.18, "LDA": -0.18}, "the_film's_own_edges_eV": {"r²SCAN+rVV10": {"top": {"ionisation_energy": 7.81, "electron_affinity": 3.75}, "bottom": {"ionisation_energy": 8.0, "electron_affinity": 3.94}, "gap": 4.06}, "one-shot HSE06": {"top": {"ionisation_energy": 8.57, "electron_affinity": 3.3}, "bottom": {"ionisation_energy": 8.76, "electron_affinity": 3.49}, "gap": 5.27}}, "r²SCAN+rVV10_sites": [{"what": "Ge", "depth_under_the_top_layer_A": 0.03, "coordination": 3.9, "bond_A": 1.785, "bader_charge_e": 2.43}]}, "in the second layer": {"search": "PET-MAD relaxed 177 starts, of which 0 left the phase, and r²SCAN+rVV10 relaxed 2. Of PET-MAD's starts, 3 came from the forms that like dopants or hosts take. The others ended +0.12 eV from this one.", "r²SCAN+rVV10_change_in_the_bonds_far_from_them_A": 0.04, "that_change_in_each_layer_from_the_top_A": [0.22, 0.34, 0.15, 0.08, 0.03, 0.01], "solution_energy_eV_per_Ge": {"r²SCAN+rVV10": -0.192, "r²SCAN": -0.252, "PBEsol": -0.234, "LDA": -0.163, "one-shot HSE06": -0.263, "methods_agree_on_the_sign": "yes"}, "change_from_the_undoped_film_in_the_top's_vacuum_over_the_bottom's_eV": {"r²SCAN+rVV10": 0.1, "r²SCAN": 0.1, "PBEsol": 0.09, "LDA": 0.09}, "the_film's_own_edges_eV": {"r²SCAN+rVV10": {"top": {"ionisation_energy": 8.11, "electron_affinity": 4.27}, "bottom": {"ionisation_energy": 8.02, "electron_affinity": 4.17}, "gap": 3.85}, "one-shot HSE06": {"top": {"ionisation_energy": 8.88, "electron_affinity": 3.81}, "bottom": {"ionisation_energy": 8.78, "electron_affinity": 3.71}, "gap": 5.07}}, "r²SCAN+rVV10_sites": [{"what": "Ge", "depth_under_the_top_layer_A": 2.84, "coordination": 4.9, "bond_A": 1.818, "bader_charge_e": 2.49}]}, "in the middle": {"search": "PET-MAD relaxed 180 starts, of which 0 left the phase, and r²SCAN+rVV10 relaxed 4. Of PET-MAD's starts, 6 came from the forms that like dopants or hosts take. The others ended +0.12, +0.12 and +0.32 eV from this one.", "r²SCAN+rVV10_change_in_the_bonds_far_from_them_A": 0.15, "that_change_in_each_layer_from_the_top_A": [0.18, 0.34, 0.45, 0.36, 0.08, 0.03], "solution_energy_eV_per_Ge": {"r²SCAN+rVV10": 0.278, "r²SCAN": 0.229, "PBEsol": 0.248, "LDA": 0.404, "one-shot HSE06": 0.337, "methods_agree_on_the_sign": "yes"}, "change_from_the_undoped_film_in_the_top's_vacuum_over_the_bottom's_eV": {"r²SCAN+rVV10": 0.19, "r²SCAN": 0.19, "PBEsol": 0.18, "LDA": 0.18}, "the_film's_own_edges_eV": {"r²SCAN+rVV10": {"top": {"ionisation_energy": 8.04, "electron_affinity": 4.33}, "bottom": {"ionisation_energy": 7.85, "electron_affinity": 4.14}, "gap": 3.71}, "one-shot HSE06": {"top": {"ionisation_energy": 8.81, "electron_affinity": 3.87}, "bottom": {"ionisation_energy": 8.62, "electron_affinity": 3.68}, "gap": 4.93}}, "r²SCAN+rVV10_sites": [{"what": "Ge", "depth_under_the_top_layer_A": 7.84, "coordination": 4.9, "bond_A": 1.851, "bader_charge_e": 2.47}]}}, "r²SCAN+rVV10_structure_with_the_dopants_in_the_second_layer": {"cell_A": [[10.169, 0.0, 0.0], [0.0, 5.273, 0.0], [0.0, 0.0, 28.9]], "fractional_positions": {"O": "0.2209 0.3300 0.7582; 0.4993 0.3255 0.7573; 0.9929 0.7684 0.7563; 0.7218 0.7795 0.7562; 0.2214 0.8680 0.6970; 0.4976 0.8617 0.6942; 0.9900 0.2398 0.6897; 0.7316 0.2546 0.6889; 0.4798 0.3376 0.6685; 0.2394 0.3564 0.6683; 0.9840 0.7420 0.6663; 0.7357 0.7365 0.6661; 0.2934 0.0864 0.6024; 0.7812 0.1320 0.6018; 0.0354 0.3362 0.6015; 0.5151 0.2853 0.5875; 0.5496 0.7995 0.5857; 0.2972 0.6114 0.5843; 0.0539 0.8489 0.5794; 0.8053 0.6204 0.5777; 0.2579 0.2573 0.5110; 0.0061 0.2122 0.5085; 0.7571 0.2514 0.5082; 0.5062 0.1854 0.5035; 0.2598 0.7495 0.5003; 0.5077 0.6932 0.4992; 0.0059 0.7072 0.4973; 0.7565 0.7574 0.4964; 0.3096 0.1056 0.4290; 0.5631 0.3560 0.4256; 0.7957 0.1331 0.4239; 0.0390 0.2939 0.4206; 0.0686 0.8078 0.4096; 0.8079 0.6239 0.4040; 0.5487 0.8384 0.4026; 0.3052 0.6024 0.4017; 0.2531 0.2161 0.3395; 0.4999 0.2340 0.3394; 0.7587 0.8587 0.3305; 0.9962 0.7075 0.3290; 0.0012 0.2129 0.3280; 0.5047 0.7307 0.3160; 0.2498 0.7355 0.3157; 0.7351 0.3621 0.3067; 0.2193 0.2732 0.2531; 0.4973 0.2597 0.2483; 0.9994 0.8256 0.2433; 0.7175 0.8313 0.2418", "Zr": "0.3577 0.1566 0.7211; 0.6065 0.5584 0.7204; 0.1142 0.5564 0.7201; 0.8604 0.9321 0.7170; 0.1159 0.0290 0.6410; 0.6072 0.0266 0.6407; 0.8628 0.4476 0.6387; 0.8779 0.9559 0.5460; 0.1224 0.5103 0.5456; 0.3932 0.9460 0.5448; 0.6332 0.5019 0.5434; 0.1381 0.0064 0.4664; 0.8772 0.4542 0.4616; 0.3852 0.4425 0.4599; 0.6309 0.0069 0.4581; 0.9127 0.9734 0.3760; 0.3739 0.9356 0.3679; 0.1231 0.4913 0.3668; 0.6355 0.5348 0.3652; 0.3702 0.4186 0.2901; 0.6193 0.0515 0.2850; 0.1211 0.0029 0.2846; 0.8508 0.6518 0.2769", "Ge": "0.3648 0.3850 0.6213"}}, "notes_on_the_results": {"doubts": ["PET-MAD hasn't shown that the film with the dopants in the middle returns to its phase with the host's own atoms put back, so its values may include a lasting rearrangement of the host."]}, "run_times": ["a crystal's r²SCAN+rVV10 relaxation in VASP, with steps from PET-MAD, 10 runs (12 to 24 atoms): 274 to 1,537 s each on 16 vCPUs (AMD EPYC, Intel Xeon).", "a search of the faces with the learned potential PET-MAD, 4 runs (36 to 72 atoms): 146 to 364 s each on 16 vCPUs (AMD EPYC, Intel Xeon).", "a film's r²SCAN+rVV10 relaxation in VASP, with steps from PET-MAD, 16 runs (36 to 72 atoms): 512 to 2,303 s each on 16 vCPUs (AMD EPYC, Intel Xeon).", "a crystal's r²SCAN+rVV10 relaxation in VASP, with steps from PET-MAD, 3 runs (6 to 12 atoms): 330 to 446 s each on 8 vCPUs (AMD EPYC, Intel Xeon).", "a search of the dopants' sites with the learned potential PET-MAD, 6 runs (72 atoms): 87 to 207 s each on 32 vCPUs (AMD EPYC, Intel Xeon).", "a search of the dopants' sites with the learned potential PET-MAD, 8 runs (72 atoms): 17 to 112 s each on 8 vCPUs (AMD EPYC, Intel Xeon).", "a film's single points in VASP, in r²SCAN+rVV10, r²SCAN, PBEsol and the LDA, with Bader's charges by critic2, 4 runs (72 atoms): 1,956 to 2,394 s each on 16 vCPUs (AMD EPYC, Intel Xeon).", "a film's one-shot HSE06 single point in VASP, after one in r²SCAN+rVV10, 4 runs (72 atoms): 1,090 to 1,437 s each on 16 vCPUs (AMD EPYC, Intel Xeon).", "a crystal's single points in VASP, in r²SCAN+rVV10, r²SCAN, PBEsol and the LDA, with Bader's charges by critic2, 2 runs (6 to 24 atoms): 253 to 332 s each on 8 vCPUs (AMD EPYC).", "a crystal's one-shot HSE06 single point in VASP, after one in r²SCAN+rVV10 (24 atoms): 114 s on 16 vCPUs (Intel Xeon).", "a crystal's one-shot HSE06 single point in VASP, after one in r²SCAN+rVV10, 2 runs (6 to 12 atoms): 197 to 269 s each on 8 vCPUs (AMD EPYC).", "a crystal's single points in VASP, in r²SCAN+rVV10, r²SCAN, PBEsol and the LDA, with Bader's charges by critic2 (12 atoms): 179 s on 16 vCPUs (AMD EPYC)."]}